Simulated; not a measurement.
{"formula": "CsCu2MoBr8", "space_group": "C2/m", "property": "magnetic ordering temperature, exchange couplings and magnons", "method": {"name": "r²SCAN linear response, with a classical Monte Carlo", "program": "The DFT code and UppASD 6.0.2"}, "notes": ["These values belong to the calculated collinear order, which may well not be the real one, and another order would have others.", "The spins are turned slightly, with all the electrons free to relax, and the energy is mapped on E = −Σ J e·e over pairs of unit vectors, so a positive J favours parallel spins.", "The response leaves out the U with which the crystal was relaxed.", "The Curie–Weiss temperature is much rougher than an ordering temperature, and can have the wrong sign where couplings compete.", "A coupling's neighbours are the number of such pairs that an atom of its first site has, on average.", "An element's sites are numbered as they come in the structure.", "The remaining notes are on the crystal's structure and ground state.", "r²SCAN binds monovalent Cu in halides too weakly against divalent Cu and the metal, by 0.3 to 0.5 eV for each Cu atom in our tests against measurement. So it makes the real CuCl, CuBr and CuI unstable, and halides with less Cu too stable.", "r²SCAN+U+rVV10 can choose the wrong magnetic order, or give one to a crystal that really has none."], "caution": "Some of these results are doubtful; see the notes after them.", "structure": {"cell": {"a": 10.311, "b": 7.33, "c": 10.016, "beta": 98.11}, "sites": [["Cs", "2a", 0, 0, 0], ["Cu", "4i", 0.365, 0, 0.7026], ["Mo", "2c", 0, 0, 0.5], ["Br", "4i", 0.2496, 0, 0.4847], ["Br", "4i", 0.3346, 0, 0.9246], ["Br", "8j", 0.0251, 0.2451, 0.6915]], "relaxed_in": "r²SCAN+U+rVV10 (U = 2.7 eV on Mo)", "starting_structure": "a calculated one from the Alexandria database"}, "values": {"curie_temperature_K": 195, "mean_field_temperature_K": 314, "curie_weiss_temperature_K": -102, "model_keeps_the_order": true, "magnon_bandwidth_meV": 189, "spin_wave_stiffness_meV_Å2": 1380, "exchange_stiffness_pJ_per_m": 1.5, "mean_spins_with_what_they_induce_μB": {"Cu": 0.63, "Mo": 2.25}, "chief_couplings": [{"pair": "Cu–Mo", "distance_Å": 4.02, "neighbours": 1, "spins": "opposed", "J_meV": -13.1}, {"pair": "Cu–Mo", "distance_Å": 4.5, "neighbours": 2, "spins": "opposed", "J_meV": -17.0}, {"pair": "Cu–Cu", "distance_Å": 6.21, "neighbours": 1, "spins": "parallel", "J_meV": 2.7}, {"pair": "Cu–Cu", "distance_Å": 6.33, "neighbours": 4, "spins": "parallel", "J_meV": 0.7}, {"pair": "Mo–Mo", "distance_Å": 6.33, "neighbours": 4, "spins": "parallel", "J_meV": 6.5}, {"pair": "Mo–Mo", "distance_Å": 7.33, "neighbours": 2, "spins": "parallel", "J_meV": -2.8}]}, "ground_state": {"method": "r²SCAN+U+rVV10", "program": "dft", "energy_above_hull_meV_per_atom": 105, "magnetic_order": "ferrimagnetic"}, "notes_on_the_results": {"notes": ["An oxide or a halide without a gap is often a false metal, whose couplings can be far from the real crystal's.", "In this calculation it is a metal. The moment on Br2 (0.15 μB) counts as induced, and not as a spin. Induced moments are by Hirshfeld's partitioning.", "All of one atom's couplings add up to: Cu +54.3, Mo +116 meV. In such a sum each counts as positive where it favours this order. The model fades them out between 12 and 24 Å, and each sum is of the faded ones, though the chief couplings are given whole. In the model, parallel spins lie 63 meV per spin above this order, with the structure held.", "In the model this order is stable against every small turn, so no spiral, canting or other order lies lower.", "Pairs with the small moments of Cu carry 86% of the couplings. Such moments change their size as they turn, which the model leaves out, so the temperatures are rough. In a ferrimagnet the Curie–Weiss temperature describes only the susceptibility far above the transition, and says little about the transition itself.", "The magnons are from linear spin-wave theory without anisotropy. Their stiffness is the geometric mean of three principal values that run from 710 to 2000 meV Å². The higher magnons would be broadened by the electrons' spin flips.", "The response is on a k-mesh of 256 points, with a smearing of 0.1 eV.", "A metal's distant couplings converge slowly. In our test on 142 metals of up to 16 atoms, by the force theorem, a k-mesh 1.5 times as fine, with the couplings faded out by 36 Å, changed the mean-field temperature by a median 1%. It changed those stiffnesses and magnon speeds that we would give as values by a median 3%, and one in ten by over 14%, and it reversed the order's stability against small turns in 9 of the metals.", "The remaining notes are on the crystal's structure and ground state.", "The crystal comes out as a metal with its U, which suits insulators: a U favours moments, and an order of charges or orbitals that would open a gap can be missed."]}, "run_times": {"this_property": ["r²SCAN single point (12 atoms, 48 k-points, spin-polarised, light settings): 57 s on 4 vCPUs (Intel Xeon).", "r²SCAN single point with exchange couplings (12 atoms, 256 k-points, spin-polarised): 7.6 min on 16 vCPUs (Intel Xeon).", "UppASD, classical Heisenberg Monte Carlo temperature scan with the model's ground state and spin waves (3 spins and 700 couplings per cell, supercells of some thousands of spins): 2.0 min on 2 vCPUs (AMD EPYC).", "Together these used 2.2 vCPU-hours."]}}